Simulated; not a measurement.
{"title": "Next cycle's ligand exchange, on α-cristobalite SiO₂(101) with 4.9 single silanols per nm²: first BCl₃ binds at O–H and loses Cl as HCl; then H₂O replaces the grafted group's Cl with OH, releasing HCl (twice); and in this step GaMe₃ binds at the grafted group's O–H and loses Me as CH₄", "sort": "next cycle's ligand exchange", "process": "Steps of this sort occur in a precursor's half-cycle of atomic layer deposition. These molecules and this surface are one of many combinations that were calculated for comparison, and need not be a working process.", "equation": "B–O–H* + GaMe₃ → B–O–GaMe₂* + CH₄", "notation": "A star marks what is bound to the surface. The atoms before a grafted atom count the surface's hydrogens that its ligands have taken, and it may be bonded to more. Me is methyl.", "surface": "α-cristobalite SiO₂(101) with 4.9 single silanols per nm², carrying the product of O–H* + BCl₃ → O–BCl₂* + HCl, and then of O–BCl₂* + H₂O → O–BCl(OH)* + HCl, and then of O–BCl(OH)* + H₂O → O–B(OH)₂* + HCl. Its B atom is bonded to one O of the face's own", "molecules": ["BCl₃, boron trichloride", "H₂O, water", "GaMe₃, trimethylgallium (TMGa)", "CH₄, methane"], "series": [{"series": "on α-cristobalite SiO₂(101) with 4.9 single silanols per nm²: first BCl₃ binds at O–H and loses Cl as HCl; then H₂O replaces the grafted group's Cl with OH, releasing HCl (twice); and in this step MMe₃ binds at the grafted group's O–H and loses Me as CH₄", "what_changes": "the central atom M", "here": "Ga"}, {"series": "on α-cristobalite SiO₂(101) with 4.9 single silanols per nm², at a grafted M–OH: GaMe₃ binds at O–H and loses Me as CH₄", "what_changes": "the hydroxide or amide that is grafted beneath", "here": "B(OH)₂"}], "method": {"slab": "The slab was cut from the bulk crystal, with two sheets of tetrahedra. Its lowest layers are held at the bulk's places, and their cut bonds are capped with H. Its top was annealed with the learned potential PET-MAD-S 1.6, and r²SCAN+rVV10 then chose among several forms. The cell has r²SCAN+rVV10's own lattice constants. For this record DFT relaxed all but the 40 held atoms of the slab's 116 (BSi₃₂H₁₇O₆₆), in a periodic cell of 12.86 by 12.86 Å at 99° (1.63 nm²) that is 27.5 Å high. Any DFT that went into making the slab beforehand, as for its lattice constants, was done in our DFT code, another plane-wave PAW code.", "dft": "Plane-wave PAW DFT in VASP 6.6.1, with a cutoff of 500 eV, the Γ point alone, Gaussian smearing of 0.01 eV and a dipole correction. Each gas is one molecule in a box, at the same cutoff. The PAW datasets are VASP's B_GW, C_GW_new, Ga_d, H_GW, O_GW_new and Si, whose projectors are applied in real space on slabs. Structures were converged on r²SCAN+rVV10's own forces, to 0.03 eV/Å unless a doubt says otherwise, by our optimiser, in which a learned potential only chooses the next point. Each energy is then a single point from a fresh start, with its total moment held at a whole number. Where a closed shell on a slab had orbitals that polarise easily, or a narrow gap, a start with opposed moments was tried too, and a triplet if that won, if the gap was narrow or, in r²SCAN+rVV10, if one atom had filled and empty levels close together. A molecule with a small gap was tried at other total moments. Other methods began from r²SCAN+rVV10's moments, and on a slab kept an open shell's total. The lowest state is given, and that search can miss a lower one. The values in HSE06-D3(BJ), rev-vdW-DF2 and RPBE are such single points on r²SCAN+rVV10's structures, and not those methods' own minima or saddles. RPBE has no dispersion term, so can put a state that dispersion binds, as it does a large adsorbed molecule, far too high. Short launches in RPBE start each run, seed its spins, and print the charges of r²SCAN+rVV10's orbitals, which they then hold still. Their energies and forces, of which VASP can warn, aren't used.", "search": "Paths were searched with the potential PET-MAD (PET-MAD-S 1.6, learned from r²SCAN without spin), with D3(BJ) added. From 6 choices of reacting atoms it relaxed 256 poses with the bonds half made, tried to climb from 34 of them to saddles, and drove the bonds from 20 other starts, and found 45 paths, repeats included. The choices were of these sorts: at an OH bonded to one B, with that group's own hydrogen; at an OH bonded to one B, with the proton of a neighbour, an OH bonded to one B. A second learned potential made 159 further searches for saddles and relaxed 200 poses of the adsorbed gas. The path that is given began as the second potential's proposal. 10 of the lowest paths were then tried in DFT. The record gives one that runs downhill from the gas if there is one, and otherwise the lowest, preferring those without side reactions. Each saddle has a negative curvature in DFT, and was followed down on both sides. A lower path, or another reaction altogether, may exist. Any barrier between the gas and the path's start wasn't searched for in DFT.", "clusters": "A value “on a cluster” is the slab's in HSE06-D3(BJ), plus the named method's less HSE06-D3(BJ)'s on C3H16BGaO4Si, which is cut from each structure around the reacting atoms, with H on its 4 cut bonds. A gas is its own cluster. Those runs are PySCF's, all-electron and scalar-relativistic (X2C), with density fitting and no counterpoise correction. The functionals are in x2c-TZVPPall with added diffuse functions, and the VV10 and rVV10 terms are evaluated on densities that were converged without them. CCSD(T) is on restricted Hartree–Fock orbitals in x2c-TZVPPall, with a frozen core, and without the empty natural orbitals that MP2 and HSE06 hardly fill. MP2 adds those orbitals and the step to x2c-QZVPPall with diffuse functions, without extrapolating. Whatever the cluster leaves out, such as most of a molecule's binding by dispersion, stays the hybrid's. As a test of the cut, the change from r²SCAN+rVV10 to HSE06-D3(BJ) in the barrier differs by 0.00 eV between cluster and slab, or 0% of that value. In six other cases, ωB97M-V's values on a cluster lay a mean 0.07 eV (6%) from its values on the whole slab in our DFT code, mostly binding more, and 0.19 eV (25%) for one adsorption.", "zero_point_terms": "They are harmonic, from the vibrations of 16 atoms at and around the reacting bonds, with all the others held. Each is for r²SCAN+rVV10's own states, and needn't suit a method whose value is between others. DFT's are from central differences of 0.03 Å, which soften the turning of an X–H, so that a free H₂'s or HF's reads up to about 200i cm⁻¹. "}, "known_errors": ["This sort of step missed our check against measurements. Against 4 measured apparent activation energies, of silanes with silica's OH and of water with Al–CH₃, with zero-point terms added, r²SCAN+rVV10 was off by 0.27 eV on average (31% of their mean size), and too low in 2. On the same structures the error was 0.26 eV (30%) in HSE06-D3(BJ), 0.28 eV (33%) in rev-vdW-DF2, 0.48 eV (56%) in RPBE. Of 5 differences over 0.3 eV between those cases, r²SCAN+rVV10 had the right sign in 3, and was off by 0.45 eV (55%) on average. One reference was measured in supercritical CO₂, and one is our slope through two measured rates. No barrier of a metal precursor, or on a nitride, was checked. As a rough test of energies, one molecule's ligand exchanges in r²SCAN+rVV10 released this share of a whole cycle's measured heat, which includes the film's condensation: 72% for Al₂O₃. These checks, and any counts of repeated searches, are from calculations in our DFT code, another code. On our DFT code's structures for 81 cases, VASP's barriers and energies differed from that code's by a mean 0.016 eV in r²SCAN+rVV10 (1.4% of their mean size), by 0.009 eV or less in HSE06-D3(BJ) and RPBE (under 1%), and by 0.031 eV in rev-vdW-DF2 (3%). In the 38 quickest of 64 cases that were repeated whole, r²SCAN+rVV10's values differed by a median 0.013 eV (1%). But three of those searches ended with another path or site, and had values up to fourfold, or 1.5 eV, apart.", "In 97 random steps of this kind, searched with one potential, a second search with twice the tries found a path more than 0.1 eV lower, or one with no barrier, in 16, where barriers averaged 0.9 eV. Three slower ones hadn't ended, and neither search can find a mechanism that wasn't among its routes.", "In our DFT code, a finer k-mesh moved barriers and reaction energies by under 0.01 eV on average (under 1%), and by 0.17 eV at most.", "Energies are electronic ones, extrapolated to no smearing, with no zero-point, thermal or entropy terms and no spin–orbit coupling. They hold for this slab and coverage, and the slab's size wasn't varied for this case."], "reacting_bonds": {"site_and_mechanism": "at an OH bonded to one B, with that group's own hydrogen", "bonds_to_form": ["H114–C118", "Ga117–O112"], "bonds_to_break": ["O112–H114", "Ga117–C118"]}, "outcome": "One saddle was found on the path.", "values": [{"quantity": "barrier", "definition": "The energy of the saddle less that of the adsorbed complex. The path itself starts 0.27 eV above the latter, and no barrier between those two was calculated.", "eV": {"r²SCAN+rVV10": 0.95, "CCSD(T) on a cluster": 1.19, "HSE06-D3(BJ)": 1.08, "rev-vdW-DF2": 0.88, "RPBE": 0.65, "ωB97M-V on a cluster": 1.14}, "agreement": "The slab's 3 methods with dispersion span 0.20 eV, or 21% of r²SCAN+rVV10's value.", "zero_point_term_to_add_eV": {"r²SCAN+rVV10": -0.11}}, {"quantity": "saddle's energy from the gas", "definition": "The energy of the saddle less that of the reactants apart. It's negative where the saddle lies below the gas's level.", "eV": {"r²SCAN+rVV10": 0.09, "CCSD(T) on a cluster": 0.31, "HSE06-D3(BJ)": 0.24, "rev-vdW-DF2": 0.15, "RPBE": 0.79, "ωB97M-V on a cluster": 0.28}, "agreement": "The slab's 3 methods with dispersion agree on the sign, and span 0.15 eV. RPBE, without dispersion, has the same sign as r²SCAN+rVV10.", "zero_point_term_to_add_eV": {"r²SCAN+rVV10": -0.05}}, {"quantity": "reverse barrier", "definition": "The energy of the saddle less that of the path's end.", "eV": {"r²SCAN+rVV10": 1.47, "CCSD(T) on a cluster": 1.71, "HSE06-D3(BJ)": 1.55, "rev-vdW-DF2": 1.48, "RPBE": 1.57, "ωB97M-V on a cluster": 1.68}, "agreement": "The slab's 3 methods with dispersion span 0.08 eV, or 5% of r²SCAN+rVV10's value.", "zero_point_term_to_add_eV": {"r²SCAN+rVV10": -0.08}}, {"quantity": "largest rise", "definition": "Each method's own largest rise from one state to a later one, between the reactants and the products, among the states that it calculated. In r²SCAN+rVV10 it's from the adsorbed complex to the saddle.", "eV": {"r²SCAN+rVV10": 0.95, "CCSD(T) on a cluster": 1.19, "HSE06-D3(BJ)": 1.08, "rev-vdW-DF2": 0.88, "RPBE": 0.79, "ωB97M-V on a cluster": 1.14}, "agreement": "The slab's 3 methods with dispersion span 0.20 eV, or 21% of r²SCAN+rVV10's value.", "zero_point_term_to_add_eV": {"r²SCAN+rVV10": -0.11}}, {"quantity": "adsorption energy", "definition": "The energy of the adsorbed complex less that of the reactants apart. It's negative where the gas binds, before it reacts. Only places near the reacting sites were searched.", "eV": {"r²SCAN+rVV10": -0.87, "CCSD(T) on a cluster": -0.88, "HSE06-D3(BJ)": -0.84, "rev-vdW-DF2": -0.72, "RPBE": 0.14, "ωB97M-V on a cluster": -0.86}, "agreement": "The slab's 3 methods with dispersion agree on the sign, and span 0.15 eV, or 17% of r²SCAN+rVV10's value. RPBE, without dispersion, has the opposite sign to r²SCAN+rVV10.", "zero_point_term_to_add_eV": {"r²SCAN+rVV10": 0.06}}, {"quantity": "reaction energy", "definition": "The energy of the products apart less that of the reactants apart. It's negative where the step releases energy. The surface after was relaxed from this path's end, and may not be in its lowest form.", "eV": {"r²SCAN+rVV10": -1.19, "CCSD(T) on a cluster": -1.21, "HSE06-D3(BJ)": -1.13, "rev-vdW-DF2": -1.16, "RPBE": -0.97, "ωB97M-V on a cluster": -1.21}, "agreement": "The slab's 3 methods with dispersion agree on the sign, and span 0.06 eV, or 5% of r²SCAN+rVV10's value. RPBE, without dispersion, has the same sign as r²SCAN+rVV10.", "zero_point_term_to_add_eV": {"r²SCAN+rVV10": -0.01}}, {"quantity": "reaction energy to the lowest product found", "definition": "The same equation's energy, to the lowest product of a separate search over sites and conformers, which a learned potential proposed and DFT relaxed. No path to that product was calculated. This case's series take this value. Its route or site, before it relaxed: at an OH bonded to one B, with that group's own hydrogen. In it O112 is bonded to B111 and Ga117; Ga117 is bonded to O112, C126, C122 and O104.", "eV": {"r²SCAN+rVV10": -1.81, "HSE06-D3(BJ)": -1.67, "rev-vdW-DF2": -1.67, "RPBE": -0.96}, "agreement": "The slab's 3 methods with dispersion agree on the sign, and span 0.14 eV, or 8% of r²SCAN+rVV10's value. RPBE, without dispersion, has the same sign as r²SCAN+rVV10."}, {"quantity": "reaction energy before anything leaves", "definition": "The energy of the path's end less that of the reactants apart.", "eV": {"r²SCAN+rVV10": -1.39, "CCSD(T) on a cluster": -1.4, "HSE06-D3(BJ)": -1.3, "rev-vdW-DF2": -1.33, "RPBE": -0.77, "ωB97M-V on a cluster": -1.4}, "agreement": "The slab's 3 methods with dispersion agree on the sign, and span 0.09 eV, or 6% of r²SCAN+rVV10's value. RPBE, without dispersion, has the same sign as r²SCAN+rVV10.", "zero_point_term_to_add_eV": {"r²SCAN+rVV10": 0.03}}, {"quantity": "desorption energy of what leaves", "definition": "The energy of the products apart less that of the path's end. It includes the surface's relaxation afterwards, and no barrier to it was searched for.", "eV": {"r²SCAN+rVV10": 0.2, "CCSD(T) on a cluster": 0.19, "HSE06-D3(BJ)": 0.18, "rev-vdW-DF2": 0.16, "RPBE": -0.2, "ωB97M-V on a cluster": 0.19}, "agreement": "The slab's 3 methods with dispersion agree on the sign, and span 0.04 eV, or 20% of r²SCAN+rVV10's value. RPBE, without dispersion, has the opposite sign to r²SCAN+rVV10.", "zero_point_term_to_add_eV": {"r²SCAN+rVV10": -0.04}}], "rate_constants": {"about": "log₁₀ of rates in s⁻¹ over one saddle at one site, by harmonic transition-state theory. Each takes its method's energies, and r²SCAN+rVV10's quantum vibrations of the atoms that the zero-point terms cover, with those under 50 cm⁻¹ raised to that. The spread is that of the methods with dispersion. It isn't the whole error, since tunnelling, other paths, anharmonic motion and the other atoms' entropy are left out. None is given where a barrier is too low for the theory, or from a molecule that the method binds by under 3kT. They haven't been checked against measurements, and aren't rates of growth or etching.", "tables": [{"of": "From the gas over the saddle. It's for a free site and an ideal gas at 1 Torr, and holds while adsorbed molecules mostly desorb again. None is given where they would mostly fill the site.", "rates": [{"celsius": 100, "log10_per_second": {"r²SCAN+rVV10": -0.9, "CCSD(T) on a cluster": -3.9, "HSE06-D3(BJ)": -3.0, "rev-vdW-DF2": -1.7, "RPBE": -10.4, "ωB97M-V on a cluster": -3.5}, "spread_in_decades": 3.0}, {"celsius": 200, "log10_per_second": {"r²SCAN+rVV10": -0.7, "CCSD(T) on a cluster": -3.1, "HSE06-D3(BJ)": -2.4, "rev-vdW-DF2": -1.4, "RPBE": -8.2, "ωB97M-V on a cluster": -2.8}, "spread_in_decades": 2.4}, {"celsius": 300, "log10_per_second": {"r²SCAN+rVV10": -0.6, "CCSD(T) on a cluster": -2.6, "HSE06-D3(BJ)": -2.0, "rev-vdW-DF2": -1.1, "RPBE": -6.8, "ωB97M-V on a cluster": -2.3}, "spread_in_decades": 2.0}, {"celsius": 400, "log10_per_second": {"r²SCAN+rVV10": -0.5, "CCSD(T) on a cluster": -2.1, "HSE06-D3(BJ)": -1.6, "rev-vdW-DF2": -0.9, "RPBE": -5.7, "ωB97M-V on a cluster": -1.9}, "spread_in_decades": 1.6}]}, {"of": "From the adsorbed complex over the saddle. The molecule can desorb instead, so this doesn't rank gases by how readily they react.", "rates": [{"celsius": 100, "log10_per_second": {"r²SCAN+rVV10": 1.2, "CCSD(T) on a cluster": -2.0, "HSE06-D3(BJ)": -0.5, "rev-vdW-DF2": 2.3, "RPBE": null, "ωB97M-V on a cluster": -1.3}, "spread_in_decades": 4.3}, {"celsius": 200, "log10_per_second": {"r²SCAN+rVV10": 3.7, "CCSD(T) on a cluster": 1.1, "HSE06-D3(BJ)": 2.3, "rev-vdW-DF2": 4.5, "RPBE": null, "ωB97M-V on a cluster": 1.7}, "spread_in_decades": 3.4}, {"celsius": 300, "log10_per_second": {"r²SCAN+rVV10": 5.3, "CCSD(T) on a cluster": 3.1, "HSE06-D3(BJ)": 4.1, "rev-vdW-DF2": 5.9, "RPBE": null, "ωB97M-V on a cluster": 3.6}, "spread_in_decades": 2.8}, {"celsius": 400, "log10_per_second": {"r²SCAN+rVV10": 6.4, "CCSD(T) on a cluster": 4.6, "HSE06-D3(BJ)": 5.4, "rev-vdW-DF2": 6.9, "RPBE": null, "ωB97M-V on a cluster": 5.0}, "spread_in_decades": 2.3}]}, {"of": "Backwards from the path's end over the saddle. The molecule can desorb instead, so this doesn't rank gases by how readily they react.", "rates": [{"celsius": 100, "log10_per_second": {"r²SCAN+rVV10": -8.3, "CCSD(T) on a cluster": -11.4, "HSE06-D3(BJ)": -9.3, "rev-vdW-DF2": -8.3, "RPBE": null, "ωB97M-V on a cluster": -11.0}, "spread_in_decades": 3.1}, {"celsius": 200, "log10_per_second": {"r²SCAN+rVV10": -4.4, "CCSD(T) on a cluster": -6.9, "HSE06-D3(BJ)": -5.2, "rev-vdW-DF2": -4.5, "RPBE": null, "ωB97M-V on a cluster": -6.6}, "spread_in_decades": 2.5}, {"celsius": 300, "log10_per_second": {"r²SCAN+rVV10": -1.9, "CCSD(T) on a cluster": -4.0, "HSE06-D3(BJ)": null, "rev-vdW-DF2": null, "RPBE": null, "ωB97M-V on a cluster": -3.7}}]}]}, "notes": ["HSE06-D3(BJ)'s exact exchange is on VASP's coarser grid (PRECFOCK = Fast). "], "states": {"about": "All of these are r²SCAN+rVV10's, unless a key names another method. An atom's number is its place in the cell, and a bonded neighbour is any atom within about 1.3 times the sum of the covalent radii, which at a saddle can be a mere contact. Energies count from the surface before the step, with any arriving gas far away. An imaginary wavenumber is from DFT's curvature along a direction that the optimiser's model gave, so its size is roughly a lower limit. Stiff vibrations are the harmonic ones above 1300 cm⁻¹, of the atoms around the reacting bonds alone. A slab's gap and edges are those of the whole thin slab at its k-points, surface states and underside included, so they aren't the material's own. Where a molecule has no bound empty level, its LUMO is a state of its box. The dipole is the whole cell's, and is positive where its positive end is on top. Bader's charges are from VASP's smooth valence density, in basins that critic2 found, and in tests lay up to 0.23 e from those of our DFT code (about 6% of Si's, and 10% of H's). ", "in_order": [{"state": "the surface before the step", "is": "a minimum", "lengths_Å": {"O112–H114": 0.96}, "stiff_vibrations_per_cm": [1345, 3807], "bonded_neighbours_Å": {"O112": "H114 0.96, B111 1.37", "H114": "O112 0.96"}, "bader_charges_e": {"O112": -1.44, "H114": 0.67}, "gap_eV": {"r²SCAN+rVV10": 6.63, "HSE06-D3(BJ)": 7.7}, "band_edges_from_the_vacuum_eV": {"r²SCAN+rVV10": {"highest_filled": -8.05, "lowest_empty": -1.42}, "HSE06-D3(BJ)": {"highest_filled": -8.98, "lowest_empty": -1.28}}, "dipole_e_Å": 0.03}, {"state": "the arriving gas", "is": "a molecule of GaC₃H₉", "lengths_Å": {"Ga117–C118": 1.96}, "bonded_neighbours_Å": {"Ga117": "C118 1.96, C126 1.96, C122 1.96", "C118": "H121 1.09, H119 1.09, H120 1.10, Ga117 1.96"}, "bader_charges_e": {"Ga117": 1.25, "C118": -0.35}, "homo_lumo_gap_eV": {"r²SCAN+rVV10": 5.4, "HSE06-D3(BJ)": 6.14}}, {"state": "the adsorbed complex", "is": "a minimum off the path, the lowest that was found with the gas whole, which may lie at another site", "energy_eV": -0.87, "lengths_Å": {"Ga117–C118": 1.98, "Ga117–O104": 2.22, "Ga117–H108": 2.6}, "bonded_neighbours_Å": {"O104": "H108 0.99, Si81 1.63, Ga117 2.22", "H108": "O104 0.99", "Ga117": "C122 1.96, C118 1.98, C126 1.99, O104 2.22", "C118": "H121 1.09, H120 1.10, H119 1.10, Ga117 1.98"}, "bader_charges_e": {"O104": -1.51, "H108": 0.7, "Ga117": 1.33, "C118": -0.37, "sum over the atoms from the gas": 0.0}, "gap_eV": {"r²SCAN+rVV10": 4.5, "HSE06-D3(BJ)": 5.29}, "dipole_e_Å": -0.21, "other_bonds_since_the_reactants": "O104–Ga117 formed"}, {"state": "the path's start", "is": "a minimum", "energy_eV": -0.6, "lengths_Å": {"H114–C118": 2.13, "Ga117–O112": 3.49, "O112–H114": 0.97, "Ga117–C118": 1.99}, "other_bonds_since_the_reactants": "O115–Ga117 formed"}, {"state": "the saddle", "is": "a saddle", "energy_eV": 0.09, "lengths_Å": {"H114–C118": 1.32, "Ga117–O112": 3.01, "O112–H114": 1.34, "Ga117–C118": 2.19}, "angles_deg": {"O112–H114–C118": 164, "Ga117–C118–H114": 69, "H114–O112–Ga117": 37, "C118–Ga117–O112": 58}, "imaginary_wavenumber_per_cm": 961, "bonded_neighbours_Å": {"O112": "B111 1.31", "H114": "C118 1.32", "Ga117": "C122 1.95, C126 1.96, C118 2.19, O115 2.05", "C118": "H119 1.09, H121 1.10, H120 1.10, H114 1.32, Ga117 2.19"}, "bader_charges_e": {"O112": -1.46, "H114": 0.41, "Ga117": 1.4, "C118": -0.41}, "gap_eV": {"r²SCAN+rVV10": 5.42, "HSE06-D3(BJ)": 6.22}, "dipole_e_Å": 0.28, "other_bonds_since_the_reactants": "O115–Ga117 formed"}, {"state": "the path's end", "is": "a minimum", "energy_eV": -1.39, "lengths_Å": {"H114–C118": 1.09, "Ga117–O112": 1.89, "O112–H114": 3.08, "Ga117–C118": 3.25}, "bonded_neighbours_Å": {"O112": "B111 1.35, Ga117 1.89", "H114": "C118 1.09", "Ga117": "O112 1.89, C126 1.93, C122 1.94", "C118": "H121 1.09, H120 1.09, H119 1.09, H114 1.09"}, "bader_charges_e": {"O112": -1.47, "H114": 0.02, "Ga117": 1.43, "C118": -0.03}, "gap_eV": {"r²SCAN+rVV10": 5.55, "HSE06-D3(BJ)": 6.27}, "dipole_e_Å": 0.3}, {"state": "the surface after the step", "is": "a minimum", "lengths_Å": {"Ga117–O112": 1.9}, "bonded_neighbours_Å": {"O112": "B111 1.34, Ga117 1.90", "Ga117": "O112 1.90, C126 1.93, C122 1.94"}, "bader_charges_e": {"O112": -1.47, "Ga117": 1.43}, "gap_eV": {"r²SCAN+rVV10": 5.58, "HSE06-D3(BJ)": 6.3}, "band_edges_from_the_vacuum_eV": {"r²SCAN+rVV10": {"highest_filled": -6.8, "lowest_empty": -1.22}, "HSE06-D3(BJ)": {"highest_filled": -7.41, "lowest_empty": -1.12}}, "dipole_e_Å": 0.29}, {"state": "the leaving gas", "is": "a molecule of CH₄", "lengths_Å": {"H114–C118": 1.09}, "bonded_neighbours_Å": {"H114": "C118 1.09", "C118": "H119 1.09, H120 1.09, H114 1.09, H121 1.09"}, "bader_charges_e": {"H114": 0.0, "C118": 0.0}, "homo_lumo_gap_eV": {"r²SCAN+rVV10": 9.68, "HSE06-D3(BJ)": 10.15}}]}, "structures": {"about": "Positions in Å of the reacting groups and the atoms that hold them, with the vacuum along +z. The slab is periodic in its plane, so two bonded atoms may be printed a cell apart. The minima and saddles are r²SCAN+rVV10's.", "the path's start": "B111 2.09 11.29 14.93; O112 2.05 12.47 15.60; H114 2.66 12.50 16.35; O115 2.77 10.20 15.46; Ga117 3.93 10.11 17.36; C118 4.23 12.05 17.71; H119 4.65 12.61 16.87; H120 4.99 12.09 18.51; H121 3.37 12.58 18.12; C122 2.55 9.16 18.37; H123 2.87 9.00 19.41; H124 2.34 8.18 17.94; H125 1.62 9.73 18.40; C126 5.52 9.11 16.72; H127 5.26 8.07 16.48; H128 6.05 9.55 15.87; H129 6.25 9.06 17.53", "the saddle": "B111 1.87 11.61 14.92; O112 1.94 12.78 15.50; H114 2.96 12.78 16.37; O115 2.53 10.52 15.58; Ga117 3.58 10.98 17.28; C118 4.03 13.11 17.07; H119 4.82 13.28 16.35; H120 4.49 12.86 18.04; H121 3.52 14.06 17.29; C122 2.19 10.79 18.63; H123 2.54 11.16 19.60; H124 1.90 9.75 18.75; H125 1.31 11.37 18.34; C126 5.28 10.07 17.00; H127 5.17 9.27 16.25; H128 6.06 10.76 16.66; H129 5.64 9.60 17.92", "the path's end": "B111 1.96 11.63 15.01; O112 2.24 12.92 15.27; H114 2.97 15.80 16.05; O115 2.32 10.74 16.01; Ga117 3.06 13.04 16.97; C118 4.01 15.90 15.73; H119 4.21 15.21 14.91; H120 4.68 15.70 16.56; H121 4.17 16.92 15.38; C122 1.69 13.58 18.23; H123 2.10 13.84 19.21; H124 0.98 12.76 18.36; H125 1.14 14.44 17.83; C126 4.97 12.74 17.05; H127 5.16 11.67 17.13; H128 5.47 13.10 16.15; H129 5.40 13.23 17.93"}, "run_times": ["search for the lowest product with the learned potential PET-MAD and D3(BJ), 4 runs (116 to 129 atoms): 471 to 597 s each on 16 vCPUs (AMD EPYC).", "first guesses at the step's saddles with the learned potential PET-MAD and D3(BJ), 4 runs (116 to 129 atoms): 339 to 616 s each on 16 vCPUs (AMD EPYC).", "relaxations with a learned potential, and not DFT, 5 runs (114 to 129 atoms): 33 to 71 s each on one shared H100.", "checks of the proposed structures with the learned potential PET-MAD and D3(BJ), 5 runs (116 to 129 atoms): 45 to 180 s each on 8 vCPUs (AMD EPYC, Intel Xeon).", "search for the step's paths with the learned potential PET-MAD and D3(BJ) (129 atoms): 5,626 s on 16 vCPUs (AMD EPYC).", "searches for saddles and their ends with a learned potential, and not DFT, 3 runs (129 atoms): 30 to 344 s each on one shared H100.", "single points of a molecule or a capped cluster in HSE06-D3(BJ), ωB97M-V, r²SCAN+rVV10, in a triple-zeta basis, in PySCF, 4 runs (5 to 21 atoms): 11 to 154 s each on 8 vCPUs (AMD EPYC, Intel Xeon).", "CCSD(T) of a molecule or a capped cluster in a triple-zeta basis, with MP2 in a quadruple-zeta one, in PySCF, 3 runs (5 to 13 atoms): 8 to 100 s each on 8 vCPUs (AMD EPYC, Intel Xeon).", "single points of a molecule or a capped cluster in HSE06-D3(BJ), ωB97M-V, r²SCAN+rVV10, in a triple-zeta basis, in PySCF, 3 runs (26 atoms): 151 to 186 s each on 16 vCPUs (Intel Xeon).", "CCSD(T) of a molecule or a capped cluster in a triple-zeta basis, with MP2 in a quadruple-zeta one, in PySCF, 4 runs (21 to 26 atoms): 933 to 2,028 s each on 16 vCPUs (AMD EPYC, Intel Xeon)."]}